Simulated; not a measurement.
{"formula": "ZrIn3", "space_group": "Pm-3m", "property": "plasma frequency and Fermi velocity", "method": {"name": "r²SCAN", "program": "The DFT code and BoltzTraP2 26.3.1", "known_error": "In our tests on 28 metals, its plasma frequencies missed the measured ones by 13% in the median and were mostly too high, most of all in the magnets Fe and FeSn, at 1.7 and 2.6 times the measured."}, "notes": ["BoltzTraP2 interpolated the bands from 231 irreducible k-points. The sums over the Fermi surface are at 300 K, without spin–orbit coupling. The plasma frequency is Drude's, unscreened. All electrons are taken to have one mean free path λ, which isn't calculated. Correlations that make electrons heavier are left out."], "caution": "The crystal's structure or ground state is in some doubt; see the notes after the results.", "values": {"plasma_frequency_eV": 6.6, "rms_fermi_velocity_1e5_m_per_s": 8.96, "resistivity_times_mean_free_path_1e-16_ohm_m2": 10.8}, "structure": {"cell": {"a": 4.475}, "sites": [["Zr", "1a", 0, 0, 0], ["In", "3c", 0, 0.5, 0.5]], "relaxed_in": "r²SCAN", "starting_structure": "a calculated one from the Alexandria database"}, "ground_state": {"method": "r²SCAN", "program": "dft", "energy_above_hull_meV_per_atom": 56, "magnetic_order": "none"}, "notes_on_the_results": {"notes": ["On their own k-mesh, these sums have 0.47 states per eV and atom at the Fermi level.", "The remaining notes are on the crystal's structure and ground state.", "The crystal lies 56 meV per atom above another structure of this formula, one from the Materials Project in space group I4/mmm."]}, "run_times": {"this_property": ["r²SCAN single point with band energies, 5 runs (4 atoms, 500 k-points): from 7 s (bands at 44 k-points) to 19 s (bands at 320 k-points) on 4 vCPUs (Intel Xeon), summing to 66 s.", "BoltzTraP2, band interpolation and Boltzmann transport, 3 runs (4 atoms, 3 bands): from 7 s (44 irreducible k-points) to 9 s (110 irreducible k-points) on 4 vCPUs (AMD EPYC), summing to 24 s.", "Together these used 6.0 vCPU-minutes."]}}